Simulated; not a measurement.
{"formula": "Ti2SnO6", "space_group": "P-31m", "property": "dielectric response", "method": {"name": "r²SCAN perturbation theory, at 0 K", "program": "dft", "known_error": "In our tests against measurements, in r²SCAN, electronic permittivities over 5, in transition metals' compounds, were typically 16% too high (12 crystals)."}, "notes": ["The indices and the reflectance, at normal incidence, hold well below the gap and above the vibrations, and the polarisability is by Clausius and Mossotti's relation. A single permittivity is a mean over directions, and the single index and the reflectance follow from the mean electronic permittivity. The principal indices are listed lowest first, and the birefringence is their spread.", "Tensors have x along a and y in the plane of a and b, and a Born tensor is that of the atom at its site's listed position, with a row for each direction of the field.", "The listed frequencies are harmonic, at Γ and transverse, with each degenerate set given once, and a negative one is imaginary. Stability away from Γ wasn't calculated.", "The values leave out spin–orbit coupling.", "The remaining notes are on the crystal's structure and ground state.", "The gap in r²SCAN is typically 20 to 30% too narrow, by our tests."], "caution": "Some of these results are doubtful; see the notes after them.", "structure": {"cell": {"a": 5.012, "c": 4.449}, "sites": [["Ti", "2c", "1/3", "2/3", 0], ["Sn", "1b", 0, 0, 0.5], ["O", "6k", 0.3435, 0, 0.2356]], "relaxed_in": "r²SCAN", "starting_structure": "a calculated one from the Alexandria database"}, "values": {"static_permittivity": null, "electronic_permittivity": 5.65, "ionic_permittivity": null, "refractive_index": 2.38, "principal_refractive_indices": [2.192, 2.465, 2.465], "birefringence": 0.273, "reflectance_below_the_gap": 0.166, "electronic_polarisability_Å3_per_formula_unit": 14.1, "static_permittivity_tensor": null, "electronic_permittivity_tensor": [[6.08, 0, 0], [0, 6.08, 0], [0, 0, 4.81]], "born_charges_e": [{"site": "Ti", "mean": 5.63, "tensor": [[6.55, 0, 0], [0, 6.55, 0], [0, 0, 3.78]]}, {"site": "Sn", "mean": 5.22, "tensor": [[4.89, 0, 0], [0, 4.89, 0], [0, 0, 5.86]]}, {"site": "O", "mean": -2.75, "tensor": [[-2.41, 0, 1.05], [0, -3.59, 0], [1.05, 0, -2.24]]}], "infrared_active_frequencies_cm-1": [199, 216, 256, 382, 421, 537, 583], "permittivity_that_each_adds": null, "other_optical_frequencies_cm-1": [-28, 298, 408, 428, 447, 466, 557, 644, 743], "highest_polar_longitudinal_frequency_cm-1": 769}, "ground_state": {"method": "r²SCAN", "program": "dft", "energy_above_hull_meV_per_atom": 45, "magnetic_order": "none"}, "notes_on_the_results": {"notes": ["The static permittivity is too unsure to count as a result. A vibration at Γ is imaginary, at 28i cm⁻¹, so in r²SCAN the crystal would distort, unless zero-point motion or heat holds it. The ions' response holds only at a minimum. Moving the atoms along the vibration at 28i cm⁻¹ would lower the space group to P-3. As calculated, the static permittivity would be 57.5 in the plane of a and b and 18.0 along c, with a mean of 44.4.", "The lowest optical vibration's kinetic energy is 100% Ti, and the highest one's 100% O.", "The structure's symmetry forbids piezoelectricity."]}, "run_times": {"this_property": ["r²SCAN DFPT Γ-point phonons, permittivity and Born charges with their ground state (9 atoms, 150 k-points, further k-points of its own for the field's response): 42 s on 4 vCPUs (Intel Xeon 6975P-C)."]}}